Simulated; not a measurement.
{"formula": "Rb3VF6", "space_group": "P-1", "property": "band gap", "method": {"name": "HSE06, without phonons or spin–orbit coupling", "program": "dft", "known_error": "In our tests on 44 magnetic insulators of 3d metals, HSE06 missed the measured gap, mostly an edge of absorption, by 0.7 eV on average, and was usually too wide."}, "notes": ["The least direct gap is taken within one spin.", "Excitations within a partly filled d shell can absorb light far below this gap.", "Coordinates of k are in the reciprocal axes of the conventional cell.", "The remaining notes are on the crystal's structure and ground state.", "r²SCAN+U can choose the wrong magnetic order, or give one to a crystal that really has none."], "caution": "The crystal's structure or ground state is in some doubt; see the notes after the results.", "structure": {"cell": {"a": 6.269, "b": 6.482, "c": 6.263, "alpha": 89.79, "beta": 119.73, "gamma": 118.41}, "sites": [["Rb", "1a", 0, 0, 0], ["Rb", "2i", 0.5032, 0.2675, 0.7531], ["V", "1g", 0, 0.5, 0.5], ["F", "2i", 0.0174, 0.3578, 0.7777], ["F", "2i", 0.0612, 0.7871, 0.6803], ["F", "2i", 0.4249, 0.6647, 0.6758]], "relaxed_in": "r²SCAN+U (U = 1 eV on V)", "starting_structure": "a calculated one from the Alexandria database"}, "values": {"band_gap_eV": 3.71, "gap_type": "indirect, but nearly direct", "valence_top_at": "zone-boundary point k = (−0.5, 0.5, 0.5)", "conduction_bottom_at": "Γ", "least_direct_gap_eV": 3.72, "least_direct_gap_at": "zone-boundary point k = (−0.5, 0.5, 0.5)", "sizes_of_the_largest_moments_within_atomic_spheres_μB": {"V": 1.55}}, "ground_state": {"method": "r²SCAN+U", "program": "dft", "energy_above_hull_meV_per_atom": 0, "band_gap_eV": 1.88, "magnetic_order": "ferromagnetic", "kind_of_order_is_decided_in_this_method": false}, "notes_on_the_results": {"notes": ["Both edges belong to the majority spin.", "The remaining notes are on the crystal's structure and ground state.", "The magnetic order is undecided, since the lowest states are too close to rank with confidence."]}, "run_times": {"this_property": ["HSE06 single point with band energies (10 atoms, 48 k-points, bands at 7 k-points, spin-polarised): 57 s on 16 vCPUs (Intel Xeon)."]}}